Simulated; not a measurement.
{"guest": "N", "face": "TiSi(210)", "about": "N on the face and between the atoms under it. That bears on whether it gathers at the face of a growing film of TiSi, or is buried in it. The face was cut from the crystal with a = 6.52, b = 3.63, c = 4.99 Å, with Si and Ti outermost.", "coverage": "5 N atoms in the cell, or 5.1 on each nm². One goes under the face while the others stay on their sites.", "method": "Plane-wave PAW DFT in VASP 6.6.1, with its usual datasets at 450 eV. rev-vdW-DF2 made the structures, from the proposals of the learned potential PET-MAD. RPBE, BEEF-vdW and r²SCAN+rVV10 are single points on those, with all lengths scaled to each one's own lattice. The face is an ideal one, in a small cell with no other defect, and energies are electronic unless they say otherwise. The slab is Ti40Si40, 10.6 Å thick with its lowest 24 atoms held, in a cell of 0.97 nm² by 24 Å. Its k-mesh is 2×2 shifted for structures and 3×4 shifted for energies, which are extrapolated from a Gaussian smearing of 0.2 eV, and have a dipole correction. The slab's runs have no spin, and each state was tested for a magnet from one start in rev-vdW-DF2. Against rev-vdW-DF2's, lengths are +1.0% in RPBE, +0.1% in BEEF-vdW, -0.2% in r²SCAN+rVV10. A depth is measured from the surface that a ball of radius 4 Å traces as it rolls over the film's nuclei. An atom is on the face where that is negative, shallow down to 2.15 Å, and deep from there to 4.3 Å.", "search": "PET-MAD relaxed 64 layers on the lone atom's sites, and DFT 3 of them. The layer is the lowest whose atoms all stay apart and on the face. The atom that goes under is PET-MAD's most weakly bound, among those whose removal moves no other by over 0.9 Å, if there are any. PET-MAD relaxed 335 starts of that atom, on the face and under it, and found 33 minima that leave the other atoms on their sites. DFT relaxed the lowest few of each zone. A zone's state is the lowest that ended there. Any structure in which whole planes of the film had slid was set aside, even if lower, since these values are for the unfaulted film. PET-MAD then tried 46 bands between near minima, and 48 pushes of the atom. A top is the highest saddle that DFT converged on the lowest route that was found between two states, and was followed down on both sides. A route may begin at any site on the face whose depth is less than −0.8 Å, since moves along the face are taken to be easier. A lower state or route may exist, and a hop this near the face needn't have the bulk's barrier.", "known_errors": ["Our check against measurements, mostly quoted ones, had only lone atoms in pure metals, with no halogen and only two on a lattice site. It added the interstitials' zero-point energies. For the deepest H's energy against the enthalpy of solution in the bulk, in 14 cases (H), rev-vdW-DF2 was off by a mean 0.11 eV (24% of their mean size), and by 21% in the changes between them, which met our mark. The first figure is 42% in RPBE, 52% in BEEF-vdW and 23% in r²SCAN+rVV10. For the face's state against the deepest, beside the enthalpy of segregation, in 15 cases (C, S, Si and H), rev-vdW-DF2 was off by a mean 0.29 eV (23% of their mean size), and by 56% in the changes between them, which missed our mark. The first figure is 25% in RPBE, 25% in BEEF-vdW and 30% in r²SCAN+rVV10. Those on a lattice site were off by 0.70 eV (50%) and 0.75 eV (79%), against measurements that we had marked beforehand as weak.", "For the barriers against measured ones, most of which are of diffusion in the bulk and were set beside the inner hop's, in 15 cases (C, H, N and O), rev-vdW-DF2 was off by a mean 0.24 eV (18% of their mean size), and by 34% in the changes between them, which missed our mark. The first figure is 17% in RPBE, 19% in BEEF-vdW and 19% in r²SCAN+rVV10.", "In random samples, the differences between a case's states and tops moved by a mean 0.01 eV (1% of their mean size) and at most 0.10 eV, in 174 cases, with two more k-points each way in rev-vdW-DF2. Lone atoms' formation energies then moved by a mean 0.01 eV (1% of their mean size) and at most 0.14 eV, in 171 cases. The Bader charges' grid wasn't tested.", "Our DFT code, a second code with its own datasets, differed on the energies between states and tops by a mean 0.02 eV (1% of their mean size) and at most 0.14 eV, in 122 cases, and in r²SCAN+rVV10 by a mean 0.02 eV (1% of their mean size) and at most 0.15 eV, in 122 cases. It didn't repeat the formation energies.", "On lattice sites, a larger slab moved those differences in rev-vdW-DF2 by a mean 0.11 eV (13% of their mean size) and at most 0.53 eV, in 18 cases, and the formation energies by a mean 0.09 eV (5% of their mean size) and at most 0.59 eV, in 20 cases.", "Between the atoms, a larger slab moved those differences in rev-vdW-DF2 by a mean 0.08 eV (4% of their mean size) and at most 0.37 eV, in 9 cases, and the formation energies by a mean 0.05 eV (4% of their mean size) and at most 0.20 eV, in 9 cases.", "With three times the starts, on the same potential, 1 of 119 states and 1 of 15 tops were new or over 0.05 eV lower."], "states": {"on the face": {"mean_formation_energy_eV": {"from": "NH3 less 3/2 H2, in the gas", "rev-vdW-DF2": -0.33, "RPBE": 0.13, "BEEF-vdW": -0.15, "r²SCAN+rVV10": -0.21, "range": "0.46 eV, 224% of their mean size", "signs": "differ"}, "in_rev-vdW-DF2": {"depth_Å": -0.03, "height_over_the_clean_face's_outermost_atoms_Å": -0.36, "nearest_neighbours_Å": {"Si": [1.8], "Ti": [1.9, 2.22, 2.22, 2.29]}, "nearest_other_guest_Å": 2.67, "bader_charge_e": -1.81, "largest_move_of_a_film_atom_Å": 1.0, "strain_energy_of_the_film_without_its_guests_on_the_structures_mesh_eV": 3.01, "wavenumbers_cm-1": "302 368 758", "it_and_its_neighbours_Å": "N 0.00 0.00 -0.36; Si -0.14 1.38 0.78; Ti 0.34 -1.82 -0.79; Ti -2.22 -0.08 -0.29; Ti -0.18 0.85 -2.41; Ti 2.17 0.74 -0.31; N -1.87 1.52 0.79; N 3.89 0.65 0.55; N 0.54 -3.22 0.63; N 1.85 5.22 0.63"}}, "shallow": {"energy_over_that_on_the_face_eV": {"rev-vdW-DF2": 0.29, "RPBE": 0.34, "BEEF-vdW": 0.44, "r²SCAN+rVV10": 0.35, "range": "0.15 eV, 42% of their mean size", "signs": "agree"}, "in_rev-vdW-DF2": {"depth_Å": 1.17, "height_over_the_clean_face's_outermost_atoms_Å": -1.92, "nearest_neighbours_Å": {"Si": [1.95], "Ti": [1.98, 2.0, 2.08, 2.08]}, "nearest_other_guest_Å": 2.74, "bader_charge_e": -1.72, "largest_move_of_a_film_atom_Å": 0.43, "strain_energy_of_the_film_without_its_guests_on_the_structures_mesh_eV": 2.05, "wavenumbers_cm-1": "395 451 611", "it_and_its_neighbours_Å": "N 0.00 0.00 -1.92; Si 0.27 1.41 -3.24; Ti 0.27 1.32 -0.48; Ti -1.28 -0.74 -3.28; Ti -0.31 -1.43 -0.45; Ti 1.90 -0.51 -2.59; N 0.49 -0.15 0.77; N -4.75 -0.73 0.64; N -1.89 4.36 0.63; N 3.95 3.79 0.62"}}, "deep": {"energy_over_that_on_the_face_eV": {"rev-vdW-DF2": 0.95, "RPBE": 0.98, "BEEF-vdW": 1.08, "r²SCAN+rVV10": 1.05, "range": "0.13 eV, 13% of their mean size", "signs": "agree"}, "in_rev-vdW-DF2": {"depth_Å": 3.44, "height_over_the_clean_face's_outermost_atoms_Å": -4.06, "nearest_neighbours_Å": {"Ti": [1.97, 1.97, 2.17, 2.22], "Si": [2.03, 2.19]}, "nearest_other_guest_Å": 4.84, "bader_charge_e": -1.74, "largest_move_of_a_film_atom_Å": 0.36, "strain_energy_of_the_film_without_its_guests_on_the_structures_mesh_eV": 1.87, "wavenumbers_cm-1": "269 383 638", "it_and_its_neighbours_Å": "N 0.00 0.00 -4.06; Ti 1.19 0.43 -2.55; Ti -1.52 0.49 -5.21; Si 0.86 1.64 -4.90; Ti 1.36 -0.83 -5.53; Si -1.49 0.48 -2.53; Ti -0.82 -1.91 -3.27; N 3.41 4.09 0.64; N -1.78 3.48 0.63; N -5.25 -0.38 0.66; N 0.47 -0.96 0.67"}}}, "barriers": {"rates": "By transition-state theory for one atom, at kT/h over the highest in free energy of the top and the two states, with no tunnelling or count of equivalent paths. Only that atom vibrates, harmonically and as in rev-vdW-DF2, with modes under 50 cm⁻¹ raised to that. At a top it has the two modes across its own motion.", "°C": [200, 300, 400], "from the face to the shallow state": {"route": "PET-MAD's route has 3 saddles, of which DFT tried the highest 3. DFT tried the tops of 2 routes.", "inward": {"barrier_eV": {"rev-vdW-DF2": 1.14, "RPBE": 1.14, "BEEF-vdW": 1.2, "r²SCAN+rVV10": 1.22, "range": "0.08 eV, 7% of their mean size"}, "rev-vdW-DF2_zero_point_change_to_the_top_eV": -0.02, "rev-vdW-DF2_prefactor_at_300_°C_per_s": "5.6e+12", "log10_rate_constant_per_s": {"rev-vdW-DF2": [0.7, 2.8, 4.3], "RPBE": [0.7, 2.8, 4.3], "BEEF-vdW": [0.1, 2.4, 3.9], "r²SCAN+rVV10": [-0.1, 2.2, 3.8], "range": [0.8, 0.6, 0.5]}}, "outward": {"barrier_eV": {"rev-vdW-DF2": 0.85, "RPBE": 0.81, "BEEF-vdW": 0.76, "r²SCAN+rVV10": 0.86, "range": "0.10 eV, 12% of their mean size"}, "rev-vdW-DF2_zero_point_change_to_the_top_eV": -0.02, "rev-vdW-DF2_prefactor_at_300_°C_per_s": "6.8e+12", "log10_rate_constant_per_s": {"rev-vdW-DF2": [3.9, 5.5, 6.6], "RPBE": [4.4, 5.9, 6.9], "BEEF-vdW": [4.9, 6.3, 7.3], "r²SCAN+rVV10": [3.8, 5.4, 6.5], "range": [1.1, 0.9, 0.8]}}, "top_in_rev-vdW-DF2": {"depth_Å": 1.03, "height_over_the_clean_face's_outermost_atoms_Å": -1.49, "nearest_neighbours_Å": {"Si": [1.8, 2.25], "Ti": [1.95, 1.96]}, "nearest_other_guest_Å": 2.61, "bader_charge_e": -1.84, "largest_move_of_a_film_atom_Å": 0.4, "strain_energy_of_the_film_without_its_guests_on_the_structures_mesh_eV": 1.95, "wavenumbers_cm-1": "508 665", "it_and_its_neighbours_Å": "N 0.00 0.00 -1.49; Si -1.34 0.41 -2.62; Ti -0.93 -0.92 -0.04; Ti 1.43 0.46 -2.75; Si 1.27 0.59 0.27; N -5.13 -0.44 0.62; N 0.78 -1.00 0.79; N 3.61 4.01 0.62; N -1.53 3.42 0.57"}, "minima_on_its_two_sides_in_rev-vdW-DF2": {"outer": {"is": "shallow", "depth_Å": 0.43, "eV_against_the_top_on_the_structures_mesh": -0.35}, "inner": {"is": "shallow", "depth_Å": 1.26, "eV_against_the_top_on_the_structures_mesh": -0.46}}}, "from the shallow state to the deep state": {"route": "PET-MAD's route has 3 saddles, of which DFT tried the highest 2. DFT tried the tops of 2 routes.", "inward": {"barrier_eV": {"rev-vdW-DF2": 1.77, "RPBE": 1.62, "BEEF-vdW": 1.68, "r²SCAN+rVV10": 1.77, "range": "0.15 eV, 9% of their mean size"}, "rev-vdW-DF2_zero_point_change_to_the_top_eV": -0.01, "rev-vdW-DF2_prefactor_at_300_°C_per_s": "6.7e+12", "log10_rate_constant_per_s": {"rev-vdW-DF2": [-5.9, -2.6, -0.3], "RPBE": [-4.3, -1.3, 0.8], "BEEF-vdW": [-5.0, -1.8, 0.4], "r²SCAN+rVV10": [-5.9, -2.6, -0.3], "range": [1.6, 1.3, 1.1]}}, "outward": {"barrier_eV": {"rev-vdW-DF2": 1.1, "RPBE": 0.97, "BEEF-vdW": 1.04, "r²SCAN+rVV10": 1.08, "range": "0.13 eV, 12% of their mean size"}, "rev-vdW-DF2_zero_point_change_to_the_top_eV": 0.0, "rev-vdW-DF2_prefactor_at_300_°C_per_s": "4.9e+12", "log10_rate_constant_per_s": {"rev-vdW-DF2": [1.0, 3.0, 4.5], "RPBE": [2.4, 4.2, 5.5], "BEEF-vdW": [1.6, 3.6, 4.9], "r²SCAN+rVV10": [1.2, 3.2, 4.7], "range": [1.4, 1.2, 1.0]}}, "top_in_rev-vdW-DF2": {"depth_Å": 2.64, "height_over_the_clean_face's_outermost_atoms_Å": -3.19, "nearest_neighbours_Å": {"Si": [1.72], "Ti": [1.87, 1.94, 2.11]}, "nearest_other_guest_Å": 4.01, "bader_charge_e": -1.79, "largest_move_of_a_film_atom_Å": 0.41, "strain_energy_of_the_film_without_its_guests_on_the_structures_mesh_eV": 2.26, "wavenumbers_cm-1": "488 736", "it_and_its_neighbours_Å": "N 0.00 0.00 -3.19; Si 0.23 -1.49 -2.37; Ti -1.65 0.88 -3.26; Ti 1.62 0.93 -2.69; Ti 0.22 -1.05 -5.01; N 2.44 -3.21 0.67; N -2.81 -3.77 0.66; N 0.13 1.24 0.62; N -5.05 0.66 0.61"}, "minima_on_its_two_sides_in_rev-vdW-DF2": {"outer": {"is": "shallow", "depth_Å": 2.04, "eV_against_the_top_on_the_structures_mesh": -0.41}, "inner": {"is": "deep", "depth_Å": 3.48, "eV_against_the_top_on_the_structures_mesh": -1.08}}}}, "run_times": ["rev-vdW-DF2 single points on a crystal at several volumes in VASP (8 atoms): 549 s on 16 vCPUs (Intel Xeon).", "RPBE single points on a crystal at several volumes in VASP (8 atoms): 211 s on 16 vCPUs (Intel Xeon).", "BEEF-vdW single points on a crystal at several volumes in VASP (8 atoms): 566 s on 16 vCPUs (Intel Xeon).", "r²SCAN+rVV10 single points on a crystal at several volumes in VASP (8 atoms): 863 s on 16 vCPUs (AMD EPYC).", "a search with the learned potential PET-MAD, 9 runs (80 to 85 atoms): 18 to 2,875 s each on 16 vCPUs (AMD EPYC, Intel Xeon).", "rev-vdW-DF2 relaxation of a slab in VASP, with the learned potential PET-MAD choosing the steps, 15 runs (80 to 85 atoms): 630 to 3,039 s each on 16 vCPUs (AMD EPYC, Intel Xeon).", "rev-vdW-DF2 single point on a slab in VASP, with Bader's charges by critic2, 8 runs (80 to 85 atoms): 885 to 4,116 s each on 16 vCPUs (AMD EPYC, Intel Xeon).", "RPBE, BEEF-vdW and r²SCAN+rVV10 single points on a slab in VASP, 6 runs (80 to 85 atoms): 4,937 to 10,985 s each on 16 vCPUs (AMD EPYC, Intel Xeon).", "rev-vdW-DF2 test for spin in VASP (80 atoms): 1,394 s on 16 vCPUs (AMD EPYC).", "rev-vdW-DF2 test for spin, force constants of a guest, and single point without it in VASP, 5 runs (85 atoms): 3,178 to 3,484 s each on 16 vCPUs (AMD EPYC).", "rev-vdW-DF2 search for a saddle in VASP, with the learned potential PET-MAD choosing the steps, 7 runs (85 atoms): 1,384 to 2,932 s each on 16 vCPUs (AMD EPYC, Intel Xeon).", "rev-vdW-DF2 relaxations from a saddle's two sides in VASP, with the learned potential PET-MAD choosing the steps, 2 runs (85 atoms): 2,569 to 2,898 s each on 16 vCPUs (AMD EPYC).", "rev-vdW-DF2 relaxation of a molecule, and its single points in four functionals, in VASP, 2 runs (2 to 4 atoms): 132 to 197 s each on 16 vCPUs (AMD EPYC, Intel Xeon)."]}